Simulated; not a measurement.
{"material": "amorphous Zn₀.₆Si₀.₄O₁.₄ on GaN", "family": "amorphous insulators on GaN and silicon carbide", "design": {"channel": "GaN", "host": "Zn", "guest": "Si", "share": 0.4, "nitrogen": 0}, "what": "one cell of amorphous Zn₀.₆Si₀.₄O₁.₄", "formula": "Zn32O74Si21", "method": "Quenched from the melt with the learned potential PET-MAD, which also gave the vibrations, and relaxed with its cell in r²SCAN (our DFT code). The gap with vibrations is from one snapshot, so its difference from the gap at rest is noisy. A gap is at Γ. It passes over one filled level for every 20 anions, and up to as many empty ones that are spread over fewer than ten atoms. The optical permittivity is from r²SCAN in VASP.", "check_against_measurements": {"summary": "Barriers for holes were compared with 18 photoemission values from three groups, mostly of simple oxides on GaN. A change of insulator within one group's values was 0.63 eV off, against 1.03 eV for predicting no change, but among the metal oxides alone it was hardly better than predicting no change. Barriers for electrons failed the same check (1.6 eV off, no better than no change), and oxynitrides, the interface's own dipole and the other properties are unchecked.", "properties": {"barrier for holes": {"bar": "missed, with an error in a change of 0.63 eV, where 0.5 was allowed and predicting no change gives 1.03", "least_change_taken_as_resolved": "0.65 eV"}}, "failed": {"barrier for electrons": "an error in a change of 1.63 eV, against a bar of 0.50 and 1.60 for predicting no change"}}, "known_limit": "Against 12 measured cases on GaN and SiC, ten of this method's conduction edges were within about 0.8 eV, as often high as low. MgO's was about 3 eV too low, and that of an oxide of Al and Ti 1.5 eV too high. So a change in the barrier for electrons between insulators was no better than predicting none.", "caveats": ["By our own rule, a cell is partly crystallised if its cations' strongest Bragg peak is over half a perfect crystal's. Glassy ones have 0.15 to 0.4 of it, and some lie between.", "The hybrid's gaps of these glasses can miss those of real films by about 2 eV either way. Silica's is 9.9 eV against a measured 8.9 (Afanas'ev and Stesmans, 2000), and MgO's barriers on GaN are 2.3 eV for holes and 0.1 for electrons, against a measured 1.2 and 2.8 (Supardan and colleagues, 2019)."], "quench_ps": 15.6, "partly_crystallised": false, "density_g_cm3": 3.694, "optical_permittivity_zz": 2.756, "gap_ev": {"r2scan": 2.938, "hse06": 4.246, "dielectric_dependent_pbe0": 6.148, "dielectric_dependent_pbe0_with_vibrations": 5.828}, "cations": {"Si": {"anions_around": 4.0, "median_bond_angstrom": 1.628}, "Zn": {"anions_around": 4.0, "median_bond_angstrom": 1.973}}, "largest_force_left_ev_angstrom": 0.037, "structure_from_learned_potential": {"lattice_angstrom": [[12.052, 0.0, 0.0], [0.0, 12.052, 0.0], [0.0, 0.0, 12.052]], "sites_fractional": [["Zn", 0.6004, 0.3614, 0.456], ["O", 0.3303, 0.8307, 0.6347], ["O", 0.1934, 0.4437, 0.817], ["O", 0.8291, 0.2658, 0.0659], ["O", 0.887, 0.0767, 0.4541], ["O", 0.8481, 0.8306, 0.3896], ["O", 0.9227, 0.8919, 0.7881], ["Zn", 0.0794, 0.1521, 0.2723], ["O", 0.5013, 0.964, 0.0011], ["Zn", 0.213, 0.2924, 0.1073], ["O", 0.7712, 0.4714, 0.8374], ["O", 0.0247, 0.9025, 0.5886], ["O", 0.3103, 0.6333, 0.7778], ["O", 0.4266, 0.2192, 0.9428], ["Zn", 0.0999, 0.531, 0.0657], ["O", 0.5128, 0.7549, 0.074], ["Zn", 0.0202, 0.0678, 0.5414], ["Si", 0.3376, 0.1887, 0.8447], ["Zn", 0.5712, 0.9314, 0.3386], ["Zn", 0.4518, 0.3846, 0.6999], ["O", 0.8356, 0.1181, 0.9], ["Zn", 0.4735, 0.4248, 0.2457], ["Zn", 0.5924, 0.6103, 0.0667], ["Si", 0.6052, 0.8063, 0.7674], ["Zn", 0.9664, 0.794, 0.4965], ["Zn", 0.6055, 0.0159, 0.0985], ["Si", 0.1292, 0.3408, 0.8793], ["O", 0.2187, 0.6023, 0.1596], ["O", 0.58, 0.0566, 0.2474], ["Si", 0.4204, 0.5345, 0.4868], ["Si", 0.8904, 0.5944, 0.6102], ["Si", 0.4609, 0.8405, 0.9843], ["Zn", 0.5924, 0.2114, 0.2409], ["O", 0.5732, 0.2867, 0.6156], ["Zn", 0.35, 0.2486, 0.2964], ["Zn", 0.0962, 0.5573, 0.5378], ["Si", 0.8464, 0.3008, 0.195], ["O", 0.7377, 0.271, 0.268], ["O", 0.7257, 0.7959, 0.8262], ["O", 0.0119, 0.3126, 0.8215], ["Zn", 0.4324, 0.1991, 0.5862], ["O", 0.7766, 0.5325, 0.5893], ["Si", 0.5976, 0.0054, 0.6017], ["O", 0.7505, 0.5727, 0.0846], ["Zn", 0.3553, 0.5286, 0.0991], ["O", 0.5542, 0.5148, 0.4869], ["Si", 0.7898, 0.7708, 0.2809], ["O", 0.3705, 0.4947, 0.3703], ["O", 0.6365, 0.9433, 0.4876], ["O", 0.2516, 0.8135, 0.422], ["Zn", 0.809, 0.5871, 0.9376], ["Si", 0.2415, 0.1037, 0.4704], ["O", 0.6036, 0.9238, 0.7065], ["Si", 0.2559, 0.5518, 0.8715], ["Si", 0.1379, 0.9455, 0.1348], ["O", 0.2296, 0.0627, 0.5939], ["O", 0.5635, 0.4853, 0.7367], ["O", 0.7999, 0.2706, 0.7031], ["O", 0.8722, 0.4323, 0.207], ["Zn", 0.2384, 0.9588, 0.9121], ["O", 0.1461, 0.4615, 0.4232], ["O", 0.8727, 0.7045, 0.6911], ["Si", 0.5425, 0.2656, 0.9944], ["Zn", 0.7874, 0.9641, 0.4544], ["O", 0.3302, 0.0564, 0.821], ["O", 0.117, 0.377, 0.0125], ["O", 0.9427, 0.2337, 0.261], ["O", 0.688, 0.1032, 0.6223], ["Zn", 0.954, 0.7564, 0.0621], ["Si", 0.2902, 0.7495, 0.5353], ["Zn", 0.222, 0.7316, 0.0555], ["O", 0.9627, 0.5999, 0.1102], ["O", 0.1167, 0.1286, 0.4278], ["O", 0.5728, 0.7033, 0.69], ["O", 0.0375, 0.0049, 0.2062], ["Zn", 0.5077, 0.7282, 0.2359], ["O", 0.0156, 0.0728, 0.708], ["O", 0.4943, 0.5708, 0.1861], ["Si", 0.8568, 0.7775, 0.803], ["O", 0.0926, 0.8277, 0.082], ["Zn", 0.2555, 0.3733, 0.4866], ["O", 0.3723, 0.2526, 0.7306], ["O", 0.1419, 0.892, 0.784], ["Zn", 0.8325, 0.207, 0.39], ["O", 0.3107, 0.3953, 0.189], ["O", 0.9562, 0.6407, 0.5008], ["O", 0.9806, 0.5076, 0.6619], ["Zn", 0.4697, 0.6308, 0.811], ["O", 0.4716, 0.0479, 0.5923], ["Zn", 0.8907, 0.9796, 0.1647], ["O", 0.4325, 0.8517, 0.309], ["O", 0.3141, 0.2239, 0.4695], ["Si", 0.6361, 0.4684, 0.8501], ["O", 0.3251, 0.8267, 0.9745], ["O", 0.8203, 0.6384, 0.2791], ["Zn", 0.226, 0.5092, 0.2922], ["O", 0.3652, 0.5169, 0.9429], ["O", 0.6568, 0.7934, 0.2843], ["O", 0.3649, 0.4506, 0.5802], ["O", 0.4986, 0.2976, 0.345], ["O", 0.2351, 0.9031, 0.2213], ["O", 0.2258, 0.1902, 0.222], ["O", 0.7722, 0.0515, 0.0996], ["O", 0.3134, 0.0226, 0.3877], ["O", 0.3914, 0.6639, 0.5077], ["Si", 0.8505, 0.5592, 0.1744], ["Si", 0.7039, 0.2378, 0.6157], ["O", 0.6383, 0.1681, 0.9964], ["Zn", 0.3391, 0.9839, 0.6746], ["Si", 0.7757, 0.1535, 0.0088], ["O", 0.5291, 0.3081, 0.1199], ["Si", 0.0305, 0.9388, 0.7206], ["O", 0.7373, 0.2833, 0.4924], ["O", 0.5056, 0.7965, 0.8602], ["O", 0.1794, 0.025, 0.0386], ["Zn", 0.8905, 0.4005, 0.7406], ["O", 0.9003, 0.7125, 0.9133], ["O", 0.1635, 0.6216, 0.9414], ["Zn", 0.9221, 0.1748, 0.7879], ["O", 0.1816, 0.6862, 0.586], ["Zn", 0.2172, 0.758, 0.7381], ["Si", 0.3085, 0.8984, 0.3329], ["O", 0.6023, 0.5833, 0.9124], ["O", 0.8485, 0.8243, 0.1694], ["Zn", 0.6341, 0.5824, 0.6111], ["O", 0.2165, 0.2362, 0.8868], ["O", 0.5911, 0.3587, 0.91]]}, "structure_after_r2scan": {"lattice_angstrom": [[11.645, 0.084, -0.291], [0.084, 12.177, -0.175], [-0.291, -0.175, 12.266]], "sites_fractional": [["Zn", 0.599, 0.3591, 0.4599], ["O", 0.321, 0.8279, 0.6217], ["O", 0.1991, 0.4391, 0.8204], ["O", 0.8215, 0.2709, 0.0817], ["O", 0.8877, 0.086, 0.4772], ["O", 0.8735, 0.832, 0.392], ["O", 0.9204, 0.8902, 0.8015], ["Zn", 0.0861, 0.1592, 0.264], ["O", 0.5014, 0.9595, 0.0075], ["Zn", 0.2237, 0.2955, 0.1035], ["O", 0.7721, 0.4615, 0.8487], ["O", 0.992, 0.9027, 0.5961], ["O", 0.2902, 0.6311, 0.7641], ["O", 0.4225, 0.2194, 0.9388], ["Zn", 0.1083, 0.5301, 0.0596], ["O", 0.5087, 0.7507, 0.0741], ["Zn", 0.0331, 0.0726, 0.554], ["Si", 0.3338, 0.1865, 0.8365], ["Zn", 0.587, 0.9349, 0.3449], ["Zn", 0.436, 0.3846, 0.6938], ["O", 0.8564, 0.1209, 0.9227], ["Zn", 0.4671, 0.4164, 0.2377], ["Zn", 0.5948, 0.6064, 0.0716], ["Si", 0.5958, 0.8011, 0.7658], ["Zn", 0.9944, 0.7752, 0.5024], ["Zn", 0.6047, 0.0173, 0.1077], ["Si", 0.1279, 0.3416, 0.8759], ["O", 0.2238, 0.6203, 0.1537], ["O", 0.579, 0.0592, 0.255], ["Si", 0.4136, 0.5309, 0.484], ["Si", 0.8956, 0.5893, 0.6227], ["Si", 0.4595, 0.8377, 0.9848], ["Zn", 0.6053, 0.2109, 0.2445], ["O", 0.5674, 0.2859, 0.6159], ["Zn", 0.3681, 0.213, 0.3044], ["Zn", 0.0814, 0.5453, 0.5173], ["Si", 0.8475, 0.3103, 0.2076], ["O", 0.7384, 0.2951, 0.2823], ["O", 0.7235, 0.7901, 0.8201], ["O", 0.0048, 0.319, 0.8162], ["Zn", 0.4351, 0.1907, 0.5918], ["O", 0.7801, 0.5193, 0.6252], ["Si", 0.5966, 0.9963, 0.6023], ["O", 0.7572, 0.5692, 0.0893], ["Zn", 0.3616, 0.5473, 0.0914], ["O", 0.5524, 0.5116, 0.496], ["Si", 0.8048, 0.7741, 0.2865], ["O", 0.3695, 0.4813, 0.3664], ["O", 0.6516, 0.9367, 0.496], ["O", 0.2488, 0.8246, 0.4069], ["Zn", 0.8044, 0.588, 0.9421], ["Si", 0.237, 0.1056, 0.463], ["O", 0.5906, 0.9148, 0.7031], ["Si", 0.2472, 0.5584, 0.8638], ["Si", 0.1433, 0.9542, 0.1222], ["O", 0.215, 0.055, 0.5788], ["O", 0.553, 0.4789, 0.7476], ["O", 0.7965, 0.2664, 0.7105], ["O", 0.8889, 0.4368, 0.2149], ["Zn", 0.2385, 0.9631, 0.9037], ["O", 0.1418, 0.4653, 0.3996], ["O", 0.8889, 0.697, 0.7065], ["Si", 0.5416, 0.2652, 0.996], ["Zn", 0.8165, 0.9529, 0.4805], ["O", 0.3295, 0.0548, 0.8103], ["O", 0.1195, 0.3765, 0.0068], ["O", 0.9429, 0.2349, 0.2717], ["O", 0.68, 0.0987, 0.6354], ["Zn", 0.9557, 0.7548, 0.0714], ["Si", 0.278, 0.7539, 0.516], ["Zn", 0.2175, 0.7372, 0.0445], ["O", 0.9749, 0.6015, 0.1175], ["O", 0.1103, 0.1376, 0.4188], ["O", 0.5571, 0.6948, 0.6936], ["O", 0.0457, 0.0153, 0.1952], ["Zn", 0.515, 0.7297, 0.2361], ["O", 0.0102, 0.0718, 0.7195], ["O", 0.5025, 0.5698, 0.1911], ["Si", 0.8603, 0.7734, 0.812], ["O", 0.0896, 0.8398, 0.0686], ["Zn", 0.2548, 0.3701, 0.4587], ["O", 0.3686, 0.2485, 0.7272], ["O", 0.142, 0.8919, 0.7745], ["Zn", 0.8415, 0.2088, 0.3981], ["O", 0.3093, 0.4163, 0.1648], ["O", 0.932, 0.6324, 0.5057], ["O", 0.998, 0.5025, 0.6566], ["Zn", 0.4621, 0.6291, 0.8185], ["O", 0.4649, 0.0378, 0.5807], ["Zn", 0.8928, 0.9787, 0.1675], ["O", 0.442, 0.8545, 0.3125], ["O", 0.3152, 0.2205, 0.4724], ["Si", 0.6335, 0.4652, 0.8598], ["O", 0.3197, 0.8275, 0.9659], ["O", 0.8359, 0.643, 0.2808], ["Zn", 0.2273, 0.5177, 0.2764], ["O", 0.3696, 0.5456, 0.9349], ["O", 0.667, 0.7965, 0.2889], ["O", 0.3531, 0.4531, 0.5724], ["O", 0.5014, 0.2932, 0.3427], ["O", 0.2464, 0.9091, 0.2074], ["O", 0.2352, 0.198, 0.218], ["O", 0.77, 0.0596, 0.1092], ["O", 0.3136, 0.0288, 0.3796], ["O", 0.3742, 0.6591, 0.4934], ["Si", 0.8632, 0.5606, 0.1791], ["Si", 0.6998, 0.2299, 0.6196], ["O", 0.6399, 0.1692, 0.9867], ["Zn", 0.3326, 0.9806, 0.6664], ["Si", 0.7792, 0.1567, 0.0184], ["O", 0.5285, 0.2978, 0.1227], ["Si", 0.0172, 0.9392, 0.7253], ["O", 0.7337, 0.2705, 0.4998], ["O", 0.5024, 0.7963, 0.8616], ["O", 0.1852, 0.031, 0.0303], ["Zn", 0.8822, 0.4044, 0.7336], ["O", 0.8979, 0.7116, 0.9238], ["O", 0.152, 0.6213, 0.9354], ["Zn", 0.9174, 0.178, 0.7996], ["O", 0.155, 0.7015, 0.549], ["Zn", 0.2118, 0.76, 0.7217], ["Si", 0.3136, 0.9034, 0.3244], ["O", 0.6104, 0.586, 0.9174], ["O", 0.8538, 0.827, 0.1756], ["Zn", 0.629, 0.5699, 0.6298], ["O", 0.2088, 0.2311, 0.8743], ["O", 0.5834, 0.3673, 0.9268]]}, "run_times": ["r²SCAN and HSE06 on the channel's crystal in our DFT code (4 atoms): 11 s on 16 vCPUs (Intel Xeon).", "melt, quench and vibrations of the glass with PET-MAD, 6 runs (127 atoms): 2,845 to 3,026 s each on 4 vCPUs (AMD EPYC).", "r²SCAN relaxation of the glass in our DFT code, 6 runs (127 atoms): 466 to 552 s each on 16 vCPUs (AMD EPYC, Intel Xeon).", "levels of the glass in our DFT code, once with HSE06 and twice with dielectric-dependent PBE0, 6 runs (127 atoms): 373 to 699 s each on 16 vCPUs (AMD EPYC).", "melt and quench of the insulator on the channel with PET-MAD, 10 runs (309 atoms): 1,038 to 3,419 s each on 16 vCPUs (AMD EPYC, Intel Xeon).", "r²SCAN relaxation of the stack in our DFT code, 10 runs (399 atoms): 291 to 876 s each on 16 vCPUs (AMD EPYC, Intel Xeon)."]}